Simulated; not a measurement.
{"formula": "In5Ge", "space_group": "Cmmm", "property": "orbital make-up of the electronic states", "method": {"name": "r²SCAN, with Löwdin's projections of the states", "program": "our DFT code", "known_error": "In our tests on 61 crystals, our DFT code and VASP agreed within 0.05 eV on a centre and 1 point on a share nine times in ten, but another choice of orbitals often changes a share by 10 to 60% of itself, and typically moves a centre by 0.1 eV, or by 0.3 for an early metal's d and 0.7 for a metal's p."}, "notes": ["Our DFT code projects the states on free atoms' orbitals, made orthogonal by Löwdin's method, and our own script averages over energy, so counts and shares are approximate.", "A shell's centre is the mean energy of the middle 80% of its filled states, over all its element's atoms, and its marks are the means around their 10% and 90% points. Its count includes its share of the bonds, so a formally empty shell has one too.", "Energies are from the Fermi level, and states are counted down to −17 eV. A shell may have gaps between its marks, so its centre is a mean and needn't be a level. Weight in a distant band can pull a mark far out, and the centre too.", "Densities of states are of both spins, and are converged to about 5%, except beside narrow peaks and in dips. Those at the Fermi level are averaged over about 0.1 eV, so beside a steep edge they take in its tail.", "The rest of the states lies in shells that aren't named, such as most elements' outer s, or in no orbital, as between the atoms.", "These states are calculated without spin–orbit coupling, which would split In 5p."], "structure": {"cell": {"a": 4.587, "b": 16.835, "c": 3.958}, "sites": [["In", "2a", 0, 0, 0], ["In", "4i", 0, 0.3622, 0], ["In", "4j", 0, 0.1846, 0.5], ["Ge", "2c", 0.5, 0, 0.5]], "relaxed_in": "r²SCAN", "starting_structure": "a calculated one from the Alexandria database"}, "values": {"filled_shells": {"In 5s": {"electrons_per_atom": 1.3, "centre_eV": -4.66, "lower_mark_eV": -8.5, "upper_mark_eV": -1.1}, "In 5p": {"electrons_per_atom": 1.7, "centre_eV": -3.69, "lower_mark_eV": -8.6, "upper_mark_eV": -0.6}, "Ge 4s": {"electrons_per_atom": 1.6, "centre_eV": -7.65, "lower_mark_eV": -10.3, "upper_mark_eV": -2.5}, "Ge 4p": {"electrons_per_atom": 2.5, "centre_eV": -2.92, "lower_mark_eV": -7.0, "upper_mark_eV": -0.5}}, "states_at_the_fermi_level_per_eV_per_atom": 0.44, "mean_states_per_eV_per_atom_in_ranges_from_the_fermi_level": {"−1.5 to 0 eV": 0.45, "−0.3 to 0 eV": 0.43, "0 to 0.3 eV": 0.47, "0 to 1.5 eV": 0.47}, "shares_at_the_fermi_level_percent": {"In 5p": 55, "In 5s": 22, "Ge 4p": 17, "Ge 4s": 3, "the rest": 3}, "states_at_the_fermi_level_per_eV_per_atom_of_its_element": {"In 5s": 0.12, "In 5p": 0.29, "Ge 4s": 0.067, "Ge 4p": 0.46}}, "ground_state": {"method": "r²SCAN", "program": "our DFT code", "energy_above_hull_meV_per_atom": 118, "magnetic_order": "none"}, "notes_on_the_results": {"notes": ["Within 1.5 eV of the Fermi level the density of states, per eV and atom and averaged over about 0.1 eV, is highest (0.55) at the upper end of that range. Within 1.5 eV of the Fermi level it is lowest (0.41) at +1.20 eV."]}, "run_times": {"this_property": ["Our DFT code, r²SCAN single point with density of states (6 atoms, 576 k-points, 3,825-point k-mesh for the density of states): 28 s on 16 vCPUs (AMD EPYC)."]}}